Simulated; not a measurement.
{"film": "amorphous sp²-bonded BN", "gas": "HF", "bond": "B–N", "reaction": "B–N + HF → B–F + H–N", "method": "Plane-wave PAW DFT in VASP 6.6.1, at Γ, in fixed periodic cells with one molecule and no spin. The learned potential PET-MAD, with D3(BJ), proposed paths from each bond's roomiest sides, chose the bonds that DFT repeats, and chose the optimiser's steps. r²SCAN+rVV10 converged every minimum and saddle on its own forces at 400 eV, and relaxed down both sides of each saddle. Vibrations, and the energies that an outcome or a doubt quotes, are also at those settings. The other energies are single points at those structures, at 600 eV and with harder PAW datasets for most non-metals, in r²SCAN+rVV10, r²SCAN, rev-vdW-DF2 and PBE0-D3(BJ), of which the last three may prefer other structures. The top and the products were also tried as a triplet and with opposed spins, in r²SCAN+rVV10.", "cells": "The film is modelled by 5 periodic cells, with no surface, which were chosen from 12 for a low energy and a wide gap. Each was built from chosen groups, with no dangling bond, by Wooten, Winer and Weaire's bond switching on our own rough springs, at a chosen 2.1 g/cm³, so its chemistry is assumed, and a deposited film has more defects. The learned potential PET-MAD-S 1.6 then relaxed each, with or without a brief anneal, and kept whichever of 20 or more local disturbances lowered it, and r²SCAN+rVV10 relaxed it to zero stress. This record uses 3 of them, with their atoms relaxed again in VASP.", "atoms_in_a_cell": {"B": 66, "N": 66}, "check_against_measurements": "These reactions missed our check against the literature, which is thin, and covers only H₂O and H₂ at Si–O, Ge–O, Si–Si and Si–N. With zero-point energies, r²SCAN+rVV10's lowest energies of reaction were 0.5 to 1.6 eV under four measured enthalpies, in silica, a sodium silicate and amorphous silicon, with one sign right. That mean error of 1.1 eV, or 530% of their size, misses both our first mark of 35% and the looser 0.3 eV that replaced it. Looking afterwards, we found each measured value between our lowest and typical ones, so these quickly made cells' most strained bonds are probably weaker than those that such measurements see. Only two of three measured orders were right, as H₂ came out harder to free from silicon than from its nitride. Two barriers met their mark of 25% on average, which says little: H₂'s release from silicon was 36% too high, and SiO₂'s typical barrier for H₂O matched a value that a model only extrapolates from the growth of cracks.", "known_errors": "In 14 such reactions of small molecules, all four functionals put the top too low against CCSD(T), by 0.16 to 0.23 eV on average (12 to 18%). So their agreement doesn't bound the error, and a rate may be 10³ to 10⁴ times too high at 25 °C, though tunnelling would raise the true one. Their energies of reaction were 0.03 to 0.05 eV off (4 to 8%). At 26 bonds in films, none of them a sulphide or selenide, our second DFT code agreed in r²SCAN+rVV10 to about 0.01 eV (1 to 2%). So did a 2×2×2 mesh, but for In₂O₃ and silicon's Si–Si, where it was 0.05 to 0.08 eV higher (3 to 13%). The search can miss the molecule's lowest pose near a bond, which leaves a barrier too low. The rest is by the learned potential. In a cell twice as wide, tops moved by 0.05 eV on average (3%) and products by 0.08 eV (13%), mostly down. The choice of random bonds leaves a typical value unsure by about 0.2 eV (11% of a top, and 27% of an energy of reaction), and a lowest value depends on these cells' few most strained bonds. In eight cases of silicon's compounds with no metal, a search with twice the effort moved no lowest or median top or energy of reaction by over 0.07 eV (7% of their mean size).", "definitions": "The molecule H–Y splits across one of the film's bonds M–X, to give M–Y and X–H. Here M is B, X is N, and Y is the molecule's F. Energies over the free gas include the strain of making room in a cell of fixed volume, which a surface would spare, and which can outweigh the bonds' own energies in a dense film or for a large molecule. The molecule reacts alone, inside the film. A second molecule, a surface, a charge or a radical can lower the barrier greatly. Other reactions, as where H goes to an atom that isn't bonded to M, weren't searched, and may be easier or end lower. These products too may lie lower once they have moved further apart. The top is the path's highest saddle, and the barrier counts from the lowest minimum found before it, which is usually the intact molecule near the bond or bound to M. Its way through the film to that minimum isn't included, and may be the slower step. The potential also proposed other forms of the molecule and of the products near the path's two ends, and the ways between those and the path weren't followed. The energy of reaction is that of the products' lowest form found. Where the film relaxed lower once the gas was taken away, energies count from that. Rates are for one bond, by harmonic transition-state theory, with no tunnelling or back reaction. Only the molecule, M, X and X's own H vibrate, none more softly than 60 cm⁻¹. A prefactor goes with the barrier as given, and so holds the zero-point term. The rate at 1 bar is the rate once there times the chance that a molecule is there, in equilibrium with an ideal gas, and free energies have each gas at 1 bar. The film needn't last at these temperatures.", "search": "The cells have 594 such bonds. The potential searched 24 at random, and 24 more whose tops or products were their cell's lowest in a quicker look at the rest. At the random ones it found a saddle at 14, products that didn't last at 5, the molecule splitting at another bond first at 4 and the molecule falling apart once it was put there at 1. Those counts aren't DFT's. At each bond with a barrier the potential then tried eight more poses of the intact molecule, and any in which the film had moved far or settled was passed over. DFT relaxed the lowest if it looked likely to add at least 0.08 eV and a tenth to the barrier, beyond any lasting change of the film at the path's start. ", "summary_eV": {"the lowest top over the free gas": {"r²SCAN+rVV10": -0.64, "r²SCAN": -0.45, "rev-vdW-DF2": -0.53, "PBE0-D3(BJ)": -0.44, "note": "Of the 6 bonds studied, the molecule splits at another bond first at 2 and falls apart with no barrier once it's put there at 1. The lowest start with no barrier lies about 1.5 eV over the free gas, in r²SCAN+rVV10. By the potential, the molecule splits at another bond first at 4 of 24 random bonds, so it may have easier ways to react."}, "the barrier at the bond with the lowest top": {"r²SCAN+rVV10": 0.04, "r²SCAN": 0.04, "rev-vdW-DF2": 0.02, "PBE0-D3(BJ)": 0.06, "note": "Of the 6 bonds studied, the molecule splits at another bond first at 2 and falls apart with no barrier once it's put there at 1. By the potential, the molecule splits at another bond first at 4 of 24 random bonds, so it may have easier ways to react."}, "the lowest energy of reaction": {"r²SCAN+rVV10": -3.8, "r²SCAN": -3.64, "rev-vdW-DF2": -3.54, "PBE0-D3(BJ)": -3.72}, "a typical top over the free gas": {"note": "Of the 3 typical bonds studied, the molecule falls apart with no barrier once it's put there at 1 and splits at another bond first at 1."}, "a typical barrier": {"note": "Of the 3 typical bonds studied, the molecule falls apart with no barrier once it's put there at 1 and splits at another bond first at 1."}, "a typical energy of reaction": {"r²SCAN+rVV10": -0.77, "r²SCAN": -0.59, "rev-vdW-DF2": -0.59, "PBE0-D3(BJ)": -0.66, "note": "It's over 3 bonds. The potential found a path of this reaction's own at only 15 of 24 random bonds. M and X stay bonded at 1 of them."}}, "methods_agree_on": {"the sign of the lowest energy of reaction": true, "the sign of a typical energy of reaction": true, "the order of the bonds' tops": true, "the order of their energies of reaction": true}, "bonds": [{"cell": 1, "atoms_M_and_X": [19, 71], "chosen_for": "being typical", "outcome": "The path has one saddle. The barrier counts from another minimum of the molecule's, which lies 0.13 eV under the path's start. That minimum was found close by in another search, which may not be among these runs.", "over_the_free_gas_and_the_bare_film_eV": {"before the top": {"r²SCAN+rVV10": -0.68, "r²SCAN": -0.49, "rev-vdW-DF2": -0.56, "PBE0-D3(BJ)": -0.5}, "top": {"r²SCAN+rVV10": 0.62, "r²SCAN": 0.78, "rev-vdW-DF2": 0.68, "PBE0-D3(BJ)": 0.74}, "products": {"r²SCAN+rVV10": -0.6, "r²SCAN": -0.44, "rev-vdW-DF2": -0.41, "PBE0-D3(BJ)": -0.49}}, "barrier_eV": {"r²SCAN+rVV10": 1.29, "r²SCAN": 1.28, "rev-vdW-DF2": 1.24, "PBE0-D3(BJ)": 1.24}, "r²SCAN+rVV10": {"zero-point_energies_to_add_eV": {"before the top": 0.06, "top": -0.02, "products": 0.16}, "top's_imaginary_wavenumber_with_the_rest_of_the_film_held_per_cm": 1024, "bare_film": {"M's_neighbours_Å": "N 1.45, N 1.46, N 1.49", "X's_neighbours_Å": "B 1.46, B 1.48, B 1.51", "angles_at_X_from_M_degrees": [121, 129], "distances_Å": {"M–X": 1.46}, "Bader_charges": {"M": 2.26, "X": -2.27}, "gap_at_Γ_eV": {"r²SCAN+rVV10": 2.6, "PBE0-D3(BJ)": 4.21}}, "before the top": {"distances_Å": {"M–X": 1.46, "M–Y": 3.52, "Y–H": 1.01, "X–H": 3.98}, "Bader_charges": {"M": 2.26, "X": -2.27, "Y": -0.8, "H": 0.7}, "Y's_neighbours_Å": "H 1.01", "gap_at_Γ_eV": {"r²SCAN+rVV10": 2.71, "PBE0-D3(BJ)": 4.32}}, "top": {"distances_Å": {"M–X": 1.58, "M–Y": 1.76, "Y–H": 1.14, "X–H": 1.35}, "Bader_charges": {"M": 2.3, "X": -2.17, "Y": -0.76, "H": 0.61}, "gap_at_Γ_eV": {"r²SCAN+rVV10": 2.58, "PBE0-D3(BJ)": 4.19}}, "products": {"distances_Å": {"M–X": 2.31, "M–Y": 1.35, "Y–H": 2.04, "X–H": 1.01}, "Bader_charges": {"M": 2.34, "X": -1.92, "Y": -0.86, "H": 0.41}, "Y's_neighbours_Å": "B 1.35", "gap_at_Γ_eV": {"r²SCAN+rVV10": 2.6, "PBE0-D3(BJ)": 4.21}}, "atoms_about_M_at_the_top_Å": "B(M) 0.00 0.00 0.00; N 0.12 1.16 -0.89; N -0.88 0.19 1.17; N(X) 0.31 -1.26 -0.90; H(H) 1.41 -0.83 -0.26; F(Y) 1.62 -0.21 0.67; B -0.71 1.55 1.74; B -0.75 2.26 -0.59; B 0.85 1.21 -2.11; B -2.31 -0.05 1.16; B -0.24 -1.33 -2.35; B 0.41 -2.70 -0.51; N -0.96 2.61 0.77; N 2.16 0.49 -2.26; B 1.63 -0.65 -2.93; N 0.29 -0.56 -3.47; N -0.86 -3.40 -0.34; B -1.83 -2.81 -1.23; N -1.33 -2.20 -2.50; N 1.76 -3.17 -0.61; B 2.53 -2.19 -1.52; B 3.38 0.23 -1.47; N 3.56 -1.20 -1.10; N 2.07 -2.10 -2.92", "rates": {"25 °C": {"log10_prefactor_per_s": 13.7, "log10_rate_once_there_per_s": -8.2, "log10_rate_at_1_bar_per_s": -8.2, "its_range_over_the_methods": [-8.2, -7.3], "free_energy_of_reaction_eV": -0.02}, "400 °C": {"log10_prefactor_per_s": 13.1, "log10_rate_once_there_per_s": 3.4, "log10_rate_at_1_bar_per_s": 1.0, "its_range_over_the_methods": [-0.2, 1.0], "free_energy_of_reaction_eV": 0.58}, "900 °C": {"log10_prefactor_per_s": 12.9, "log10_rate_once_there_per_s": 7.4, "log10_rate_at_1_bar_per_s": 3.0, "its_range_over_the_methods": [2.3, 3.0], "free_energy_of_reaction_eV": 1.35}}}}, {"cell": 1, "atoms_M_and_X": [34, 80], "chosen_for": "a low top", "outcome": "The path has 2 saddles. On the way H rests on another atom than X. The products' lowest form is 0.09 eV under the path's own end.", "over_the_free_gas_and_the_bare_film_eV": {"before the top": {"r²SCAN+rVV10": -0.59, "r²SCAN": -0.42, "rev-vdW-DF2": -0.51, "PBE0-D3(BJ)": -0.44}, "top": {"r²SCAN+rVV10": -0.53, "r²SCAN": -0.35, "rev-vdW-DF2": -0.46, "PBE0-D3(BJ)": -0.36}, "products": {"r²SCAN+rVV10": -2.81, "r²SCAN": -2.66, "rev-vdW-DF2": -2.65, "PBE0-D3(BJ)": -2.79}}, "barrier_eV": {"r²SCAN+rVV10": 0.06, "r²SCAN": 0.06, "rev-vdW-DF2": 0.05, "PBE0-D3(BJ)": 0.08}, "r²SCAN+rVV10": {"zero-point_energies_to_add_eV": {"before the top": 0.07, "top": 0.03, "products": 0.15}, "top's_imaginary_wavenumber_with_the_rest_of_the_film_held_per_cm": 95, "each_step's_start,_saddle_and_end_over_the_path's_start,_at_the_search's_settings,_eV": [[0.0, 0.03, -2.71], [-2.71, -0.39, -2.11]], "bare_film": {"M's_neighbours_Å": "N 1.44, N 1.46, N 1.48", "X's_neighbours_Å": "B 1.43, B 1.48, B 1.51", "angles_at_X_from_M_degrees": [102, 143], "distances_Å": {"M–X": 1.48}, "Bader_charges": {"M": 2.28, "X": -2.26}, "gap_at_Γ_eV": {"r²SCAN+rVV10": 2.6, "PBE0-D3(BJ)": 4.21}}, "before the top": {"distances_Å": {"M–X": 1.5, "M–Y": 2.71, "Y–H": 0.98, "X–H": 2.65}, "Bader_charges": {"M": 2.29, "X": -2.24, "Y": -0.8, "H": 0.72}, "Y's_neighbours_Å": "H 0.98", "gap_at_Γ_eV": {"r²SCAN+rVV10": 2.5, "PBE0-D3(BJ)": 4.11}}, "top": {"distances_Å": {"M–X": 1.53, "M–Y": 2.02, "Y–H": 1.03, "X–H": 2.41}, "Bader_charges": {"M": 2.3, "X": -2.24, "Y": -0.77, "H": 0.69}, "gap_at_Γ_eV": {"r²SCAN+rVV10": 2.47, "PBE0-D3(BJ)": 4.07}}, "products": {"distances_Å": {"M–X": 3.36, "M–Y": 1.34, "Y–H": 3.14, "X–H": 1.01}, "Bader_charges": {"M": 2.34, "X": -1.93, "Y": -0.85, "H": 0.41}, "Y's_neighbours_Å": "B 1.34", "other_bonds_changed": {"made": {"B–N": 1}}, "gap_at_Γ_eV": {"r²SCAN+rVV10": 2.68, "PBE0-D3(BJ)": 4.29}}, "atoms_about_M_at_the_top_Å": "B(M) 0.00 0.00 0.00; N 0.03 -0.74 -1.26; N -1.19 -0.26 0.81; N(X) 1.43 0.11 0.54; F(Y) -0.25 2.00 -0.14; B -0.28 -2.11 -1.11; B 1.95 -1.29 0.65; H(H) 0.73 2.32 -0.11; B 0.90 -0.25 -2.25; B -1.66 -1.62 0.85; B -1.56 0.85 1.72; B 2.38 1.13 0.74; N 1.21 1.14 -2.27; N -1.41 -2.54 -0.29; B 2.30 1.59 -1.44; N 2.22 2.30 -0.12; N 2.60 -1.91 -0.47; B 0.28 0.07 3.25; N 1.82 -1.98 1.88; N -2.66 1.78 1.49; N 1.74 0.21 3.32; B 2.20 -1.17 3.01; N 3.48 1.08 1.70; B 2.62 1.30 2.94; B -2.26 3.18 1.63; B 3.02 3.57 -0.01", "rates": {"25 °C": {"log10_prefactor_per_s": 12.5, "log10_rate_once_there_per_s": 11.6, "log10_rate_at_1_bar_per_s": 11.6, "its_range_over_the_methods": [10.9, 11.7], "free_energy_of_reaction_eV": -2.26}, "400 °C": {"log10_prefactor_per_s": 12.2, "log10_rate_once_there_per_s": 11.8, "log10_rate_at_1_bar_per_s": 9.0, "its_range_over_the_methods": [7.7, 9.0], "free_energy_of_reaction_eV": -1.71}, "900 °C": {"log10_prefactor_per_s": 12.1, "log10_rate_once_there_per_s": 11.8, "log10_rate_at_1_bar_per_s": 7.5, "its_range_over_the_methods": [6.7, 7.5], "free_energy_of_reaction_eV": -0.98}}}}, {"cell": 1, "atoms_M_and_X": [51, 113], "chosen_for": "a low top", "outcome": "The path has 2 saddles. With the rest of the film held, the reacting atoms have no unstable vibration at the top, so their softest stands in for it, and any rate is rougher. With the final settings and zero-point energies next to no barrier is left, so it has no rate.", "over_the_free_gas_and_the_bare_film_eV": {"before the top": {"r²SCAN+rVV10": -0.68, "r²SCAN": -0.49, "rev-vdW-DF2": -0.56, "PBE0-D3(BJ)": -0.5}, "top": {"r²SCAN+rVV10": -0.64, "r²SCAN": -0.45, "rev-vdW-DF2": -0.53, "PBE0-D3(BJ)": -0.44}, "products": {"r²SCAN+rVV10": -2.33, "r²SCAN": -2.15, "rev-vdW-DF2": -2.08, "PBE0-D3(BJ)": -2.27}}, "barrier_eV": {"r²SCAN+rVV10": 0.04, "r²SCAN": 0.04, "rev-vdW-DF2": 0.02, "PBE0-D3(BJ)": 0.06}, "r²SCAN+rVV10": {"zero-point_energies_to_add_eV": {"before the top": 0.05, "top": 0.0, "products": 0.17}, "each_step's_start,_saddle_and_end_over_the_path's_start,_at_the_search's_settings,_eV": [[0.0, 0.02, -2.48], [-2.48, -0.81, -1.63]], "bare_film": {"M's_neighbours_Å": "N 1.44, N 1.46, N 1.49", "X's_neighbours_Å": "B 1.46, B 1.48, B 1.51", "angles_at_X_from_M_degrees": [95, 139], "distances_Å": {"M–X": 1.46}, "Bader_charges": {"M": 2.28, "X": -2.28}, "gap_at_Γ_eV": {"r²SCAN+rVV10": 2.6, "PBE0-D3(BJ)": 4.21}}, "before the top": {"distances_Å": {"M–X": 1.5, "M–Y": 2.87, "Y–H": 1.01, "X–H": 1.55}, "Bader_charges": {"M": 2.28, "X": -2.24, "Y": -0.8, "H": 0.7}, "Y's_neighbours_Å": "H 1.01", "gap_at_Γ_eV": {"r²SCAN+rVV10": 2.71, "PBE0-D3(BJ)": 4.32}}, "top": {"distances_Å": {"M–X": 1.52, "M–Y": 2.8, "Y–H": 1.07, "X–H": 1.43}, "Bader_charges": {"M": 2.28, "X": -2.21, "Y": -0.78, "H": 0.66}, "gap_at_Γ_eV": {"r²SCAN+rVV10": 2.69, "PBE0-D3(BJ)": 4.31}}, "products": {"distances_Å": {"M–X": 2.55, "M–Y": 1.37, "Y–H": 2.47, "X–H": 1.02}, "Bader_charges": {"M": 2.36, "X": -1.94, "Y": -0.87, "H": 0.44}, "Y's_neighbours_Å": "B 1.37", "other_bonds_changed": {"made": {"B–N": 1}}, "gap_at_Γ_eV": {"r²SCAN+rVV10": 2.88, "PBE0-D3(BJ)": 4.51}}, "atoms_about_M_at_the_top_Å": "B(M) 0.00 0.00 0.00; N -0.64 0.68 1.06; N 0.97 -1.09 0.20; N(X) -0.31 0.16 -1.48; H(H) 0.86 0.95 -1.74; B -0.07 -1.34 -1.75; B -0.71 2.09 0.56; B 0.08 -2.27 0.35; N -0.83 -2.21 -0.74; B -1.04 0.04 2.36; B 2.35 -1.28 0.47; F(Y) 1.77 1.50 -1.58; B -1.57 0.33 -2.31; N 0.58 2.79 0.46; N -2.82 -0.30 -1.84; N 0.68 -1.91 -2.82; B 1.49 3.34 -0.60; B 3.86 0.23 -0.71; N -1.58 0.93 -3.59; N 0.45 2.53 -3.77; N 2.89 3.59 -0.10; N 1.08 4.17 -1.78; N 4.39 1.57 -0.72", "rates": {"25 °C": {"free_energy_of_reaction_eV": -1.74}, "400 °C": {"free_energy_of_reaction_eV": -1.13}, "900 °C": {"free_energy_of_reaction_eV": -0.32}}}}, {"cell": 2, "atoms_M_and_X": [20, 123], "chosen_for": "low products", "outcome": "By the potential, the molecule splits at another bond first, so only these products are given, as DFT relaxed them from the potential's.", "over_the_free_gas_and_the_bare_film_eV": {"products": {"r²SCAN+rVV10": -3.8, "r²SCAN": -3.64, "rev-vdW-DF2": -3.54, "PBE0-D3(BJ)": -3.72}}, "r²SCAN+rVV10": {"zero-point_energies_to_add_eV": {"products": 0.16}, "bare_film": {"M's_neighbours_Å": "N 1.45, N 1.48, N 1.51", "X's_neighbours_Å": "B 1.51, B 1.51, B 1.52", "angles_at_X_from_M_degrees": [105, 135], "distances_Å": {"M–X": 1.51}, "Bader_charges": {"M": 2.28, "X": -2.23}, "gap_at_Γ_eV": {"r²SCAN+rVV10": 2.6, "PBE0-D3(BJ)": 4.25}}, "products": {"distances_Å": {"M–X": 3.32, "M–Y": 1.35, "Y–H": 4.07, "X–H": 1.01}, "Bader_charges": {"M": 2.34, "X": -1.91, "Y": -0.86, "H": 0.42}, "Y's_neighbours_Å": "B 1.35", "gap_at_Γ_eV": {"r²SCAN+rVV10": 2.75, "PBE0-D3(BJ)": 4.37}}, "atoms_about_M_in_the_products_Å": "B(M) 0.00 0.00 0.00; F(Y) -0.06 0.89 1.01; N 1.14 -0.85 -0.08; N -1.03 0.03 -0.99; B -1.88 1.19 -1.22; B -1.24 -0.91 -2.06; B 1.89 -1.39 1.06; B 1.58 -1.68 -1.26; H(H) 0.54 0.81 -3.01; N -2.66 1.80 -0.15; N(X) 1.38 1.30 -2.72; N 2.30 -1.09 -2.37; B 2.49 0.41 -2.42; N -0.78 3.48 -0.28; B -2.02 2.97 0.39; N -1.96 1.77 -2.51; N 0.19 0.42 3.65; N -1.57 -0.43 -3.34; B 1.32 2.76 -2.57; B 1.15 1.48 3.59; B -1.65 0.94 -3.65; N 3.79 1.06 -2.09; N 0.15 3.69 -2.66; N 2.57 3.34 -2.21; B 3.74 2.52 -2.03; N -1.38 1.35 -5.00", "rates": {"25 °C": {"free_energy_of_reaction_eV": -3.23}, "400 °C": {"free_energy_of_reaction_eV": -2.66}, "900 °C": {"free_energy_of_reaction_eV": -1.9}}}}, {"cell": 2, "atoms_M_and_X": [34, 70], "chosen_for": "being typical", "outcome": "Once put beside the bond, the molecule falls apart with no barrier. It was let go from a structure that the potential had relaxed with the molecule held together, which is no minimum, and which r²SCAN+rVV10 at 400 eV puts about 1.5 eV over the free gas.", "over_the_free_gas_and_the_bare_film_eV": {"products": {"r²SCAN+rVV10": -0.87, "r²SCAN": -0.67, "rev-vdW-DF2": -0.67, "PBE0-D3(BJ)": -0.73}}, "r²SCAN+rVV10": {"zero-point_energies_to_add_eV": {"products": 0.16}, "bare_film": {"M's_neighbours_Å": "N 1.44, N 1.46, N 1.51", "X's_neighbours_Å": "B 1.44, B 1.53, B 1.53", "angles_at_X_from_M_degrees": [104, 120], "distances_Å": {"M–X": 1.44}, "Bader_charges": {"M": 2.25, "X": -2.25}, "gap_at_Γ_eV": {"r²SCAN+rVV10": 2.6, "PBE0-D3(BJ)": 4.25}}, "products": {"distances_Å": {"M–X": 2.92, "M–Y": 1.34, "Y–H": 2.26, "X–H": 1.02}, "Bader_charges": {"M": 2.32, "X": -1.89, "Y": -0.88, "H": 0.41}, "Y's_neighbours_Å": "B 1.34", "gap_at_Γ_eV": {"r²SCAN+rVV10": 2.84, "PBE0-D3(BJ)": 4.5}}, "atoms_about_M_in_the_products_Å": "B(M) 0.00 0.00 0.00; F(Y) -1.33 0.16 -0.02; N 0.52 -1.15 -0.66; N 0.79 0.81 0.90; B 1.46 -0.27 1.64; B 1.97 -1.14 -0.56; B -0.03 -2.38 -0.06; B 0.08 1.68 1.83; N 2.47 -0.95 0.78; N -1.06 0.97 2.43; N(X) -1.31 1.48 -2.14; N -1.45 -2.56 -0.32; B -0.64 -0.33 2.89; B -1.22 0.13 -2.77; H(H) -2.19 1.50 -1.62; B -2.36 1.08 1.80; N -2.10 -0.96 -2.28; B -1.54 -2.25 -1.79; B -0.71 2.75 -1.72; N -2.74 2.19 0.97; N -3.28 -0.06 1.72; N 0.70 3.15 -1.98; N -0.34 -0.02 -3.90; B -3.45 -0.48 -1.93; B -2.02 3.40 0.51; N -1.72 3.61 -0.93; N -4.00 -0.72 -0.60; B -4.15 0.16 0.56; B -0.25 1.33 -4.48; N -4.11 0.09 -3.13; B -2.60 4.42 -1.80", "rates": {"25 °C": {"free_energy_of_reaction_eV": -0.28}, "400 °C": {"free_energy_of_reaction_eV": 0.32}, "900 °C": {"free_energy_of_reaction_eV": 1.12}}}}, {"cell": 2, "atoms_M_and_X": [36, 76], "chosen_for": "being typical", "outcome": "By DFT, the molecule splits at another bond first, so only these products are given, as DFT relaxed them from the potential's. M and X stay bonded in the products.", "over_the_free_gas_and_the_bare_film_eV": {"products": {"r²SCAN+rVV10": -0.84, "r²SCAN": -0.66, "rev-vdW-DF2": -0.7, "PBE0-D3(BJ)": -0.77}}, "r²SCAN+rVV10": {"zero-point_energies_to_add_eV": {"products": 0.15}, "bare_film": {"M's_neighbours_Å": "N 1.42, N 1.43, N 1.46", "X's_neighbours_Å": "B 1.42, B 1.43, B 1.50", "angles_at_X_from_M_degrees": [102, 115], "distances_Å": {"M–X": 1.42}, "Bader_charges": {"M": 2.28, "X": -2.28}, "gap_at_Γ_eV": {"r²SCAN+rVV10": 2.6, "PBE0-D3(BJ)": 4.25}}, "products": {"distances_Å": {"M–X": 1.56, "M–Y": 1.4, "Y–H": 2.35, "X–H": 1.03}, "Bader_charges": {"M": 2.36, "X": -1.98, "Y": -0.86, "H": 0.44}, "Y's_neighbours_Å": "B 1.40", "gap_at_Γ_eV": {"r²SCAN+rVV10": 2.39, "PBE0-D3(BJ)": 4.06}}, "atoms_about_M_in_the_products_Å": "B(M) 0.00 0.00 0.00; F(Y) 0.00 1.37 -0.30; N 0.45 -0.20 1.43; N 0.82 -0.89 -0.94; N(X) -1.51 -0.36 -0.14; H(H) -1.91 0.15 -0.94; B 1.83 -0.52 1.14; B -0.32 0.32 2.44; B -2.29 0.04 1.05; B 1.24 -0.51 -2.22; B -1.81 -1.85 -0.31; B 1.60 -2.02 -0.53; N 2.72 0.58 0.87; N 2.02 -1.97 0.85; N -1.77 0.22 2.34; N -1.41 -2.60 0.86; N 0.63 2.51 -2.42; N -2.64 -2.12 -1.45; N -3.72 0.11 0.86; B -2.33 -1.52 -2.79; N -3.05 -0.49 -3.55", "rates": {"25 °C": {"free_energy_of_reaction_eV": -0.26}, "400 °C": {"free_energy_of_reaction_eV": 0.35}, "900 °C": {"free_energy_of_reaction_eV": 1.14}}}}], "run_times": ["r²SCAN+rVV10 relaxation of the film alone, in VASP, 3 runs (132 atoms): 158 to 298 s each on 16 vCPUs (AMD EPYC, Intel Xeon).", "a search for the reaction's paths with the learned potential PET-MAD and D3(BJ), 3 runs (134 atoms): 7,571 to 11,088 s each on 8 vCPUs (AMD EPYC, Intel Xeon).", "r²SCAN+rVV10 search for the saddle and its two sides, in VASP, with the learned potential PET-MAD choosing the steps, 5 runs (134 atoms): 756 to 3,918 s each on 16 vCPUs (AMD EPYC, Intel Xeon).", "r²SCAN+rVV10 relaxation of the products, in VASP, with the learned potential PET-MAD choosing the steps, 6 runs (134 atoms): 185 to 426 s each on 16 vCPUs (AMD EPYC, Intel Xeon).", "r²SCAN+rVV10 relaxation of the film once the gas is taken out, in VASP, with the learned potential PET-MAD choosing the steps, 7 runs (132 atoms): 185 to 422 s each on 16 vCPUs (AMD EPYC, Intel Xeon).", "a search for the molecule's other poses with the learned potential PET-MAD and D3(BJ), 3 runs (134 atoms): 102 to 133 s each on 4 vCPUs (AMD EPYC, Intel Xeon).", "single points in r²SCAN+rVV10, then rev-vdW-DF2, then r²SCAN, then PBE0-D3(BJ), in VASP, 14 runs (2 to 134 atoms): 238 to 1,891 s each on 16 vCPUs (AMD EPYC, Intel Xeon).", "r²SCAN+rVV10 vibrations of the reacting atoms, by finite differences, in VASP, 18 runs (132 to 134 atoms): 470 to 1,596 s each on 16 vCPUs (AMD EPYC, Intel Xeon).", "r²SCAN+rVV10 single points with no spin, opposed spins and as a triplet, in VASP, 9 runs (134 atoms): 379 to 717 s each on 16 vCPUs (AMD EPYC, Intel Xeon).", "r²SCAN+rVV10 relaxation and vibrations of the free gas, in VASP (2 atoms): 341 s on 16 vCPUs (Intel Xeon)."]}